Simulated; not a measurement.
{"formula": "Sc6OsO12", "space_group": "R-3", "property": "magnetic ground state among collinear orders", "method": {"name": "r²SCAN", "program": "dft", "known_error": "On insulators without a U in our tests, it told rightly whether a magnet has a net moment or is an antiferromagnet in 124 of 135, missed measured ordered moments by 0.4 μB on average, and gave an order to 9 of 22 that really have none. Its competing phases and elements may have used any of our builds. Put on one zero, their energies agreed within 0.13 meV per atom in nine of ten, but about one magnetic run in fifty ended in another state."}, "notes": ["The moments are spins alone, and a site's is that within a sphere whose radius is about 0.4 of its atom's shortest bond. That holds only a third to three quarters of a 4d or 5d ion's spin.", "A label such as O1 counts that element's sites, in the structure's order.", "The values with spin–orbit coupling rest on a further run, with no atom moved and the spins started along c. All the others leave it out.", "The magnetic orders were compared without spin–orbit coupling, which is strong on Os, and can change which is lowest."], "caution": "Some of these results are doubtful; see the notes after them.", "structure": {"cell": {"a": 9.242, "c": 8.714}, "sites": [["Sc", "18f", 0.0337, 0.2494, 0.6401], ["Os", "3a", 0, 0, 0], ["O", "18f", 0.0255, 0.1864, 0.8814], ["O", "18f", 0.0247, 0.2174, 0.3948]], "relaxed_in": "r²SCAN", "starting_structure": "a calculated one from the Alexandria database"}, "values": {"magnetic_order": "antiferromagnetic", "kind_of_order_is_decided_in_this_method": true, "net_moment_μB_per_formula_unit": 0.0, "site_moments_μB": {"Os": [0.87, -0.87], "O1": [0.1, -0.1, 0.06, -0.06]}, "with_spin_orbit": {"sizes_of_spin_moments_μB": {"Os": 0.84}}, "without_it_on_the_same_k_points": {"sizes_of_spin_moments_μB": {"Os": 0.87}}, "list_of_orders": [{"order": "parallel spins", "energy_meV_per_magnetic_atom": 0}, {"order": "the ground state's order (spins opposed in 1/3 of the Os–Os pairs at 6.07 Å)", "energy_meV_per_magnetic_atom": 9.9}, {"order": "spins opposed in half of the Os–Os pairs at 6.07 Å", "energy_meV_per_magnetic_atom": 12.1}, {"order": "spins opposed in 2/3 of the Os–Os pairs at 6.07 Å", "energy_meV_per_magnetic_atom": 12.9}, {"order": "spins opposed in all of the Os–Os pairs at 6.07 Å", "energy_meV_per_magnetic_atom": 44}]}, "ground_state": {"method": "r²SCAN", "program": "dft", "energy_above_hull_meV_per_atom": 0}, "notes_on_the_results": {"notes": ["By their coarse meshes of k-points, the list's energies can be several meV off.", "Spins are opposed in 1/3 of the Os–Os pairs at 6.08 Å and in 2/3 at 7.89 Å. The spins form alternating (101) layers, 5.9 Å apart. With its spins parallel, the net moment is 2.00 μB per formula unit, which counts the spin outside the spheres too.", "This is the lowest state found from eight collinear starts. The list's distances and energies, per Os, are from rougher runs with fewer k-points, on the structure to which parallel spins first relaxed. With the two compared states relaxed and with the full k-points, this state lies 1.7 meV per Os below parallel spins. The list leaves out the state without moments, which lies at +586.", "The starting structure's symmetry leaves electrons in a partly filled degenerate level, which this order's lower symmetry splits. Parallel spins weren't found with the same distortion, so the small difference between the two may hold more than a coupling of the spins.", "In its magnetic order, a distortion strains the crystal by up to 0.9% and shifts atoms by up to 0.05 Å, which is averaged out in the structure that is given. Before that averaging, Os has 6 O (2 at 1.89, 2 at 1.91 and 2 at 1.96 Å).", "The ground state's band edges weren't searched for again with spin–orbit coupling, so its gap with that may be too wide.", "Without a U, the gap in r²SCAN of a compound with moments on an open d shell can be several times too narrow."]}}